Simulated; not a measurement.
{"formula": "Rb2GeOSe2", "space_group": "C2/m", "property": "refractive index and optical absorption", "method": {"name": "r²SCAN+rVV10 by independent particles, moved to HSE06's gap, without excitons, local fields, phonons or spin–orbit coupling", "program": "dft", "known_error": "In our tests on 54 crystals with direct gaps over 1.2 eV, it missed the refractive index measured below the gap by 3% on average, while Abbe numbers were about a quarter too high, and absorption near the edge was often only half the measured."}, "notes": ["The onsets share the error of HSE06's gap. In our tests on 150 semiconductors to which it gave 1 to 4 eV, HSE06 missed the measured gap by 0.3 eV on average, and was up to about 1 eV too narrow in ionic ones.", "The remaining notes are on the crystal's structure and ground state.", "The gap in r²SCAN+rVV10 is typically 20 to 30% too narrow, by our tests."], "values": {"refractive_index_at_long_wavelengths": 1.91, "electronic_permittivity": 3.63, "refractive_index_at_589_nm": 1.97, "refractive_index_at_589_nm_by_polarisation": {"along b": 1.81, "at 59° from c": 1.94, "at 18° from a": 2.14}, "birefringence_at_long_wavelengths": 0.277, "birefringence_at_589_nm": 0.329, "abbe_number": 18, "onset_of_direct_absorption_at_1_per_μm_eV": 3.58, "onset_above_band_gap_eV": 0.27, "onset_of_direct_absorption_at_10_per_μm_eV": 4.58, "direct_absorption_at_589_nm_per_μm": 0, "efficiency_of_an_ideal_solar_cell_0.5_μm_thick_by_direct_absorption_percent": 0.9}, "structure": {"cell": {"a": 14.153, "b": 6.786, "c": 9.858, "beta": 130.78}, "sites": [["Rb", "4i", 0.0677, 0, 0.309], ["Rb", "4i", 0.2962, 0, 0.187], ["Ge", "4i", 0.3923, 0, 0.8322], ["O", "4g", 0, 0.3112, 0], ["Se", "4i", 0.2031, 0, 0.7631], ["Se", "4i", 0.3924, 0, 0.6006]], "relaxed_in": "r²SCAN+rVV10", "starting_structure": "a calculated one, made by putting other elements into a structure from the Materials Project or the Crystallography Open Database and relaxing it with the learned potential PET-OMat"}, "ground_state": {"method": "r²SCAN+rVV10", "program": "dft", "energy_above_hull_meV_per_atom": 34, "magnetic_order": "none"}, "notes_on_the_results": {"notes": ["Every transition is moved up by 0.64 eV, which makes the least direct gap 3.43 eV, as in HSE06. The band gap in HSE06 is 3.32 eV, and without phonons nothing is absorbed between the two.", "The transition across r²SCAN+rVV10's least direct gap, at Γ, is forbidden or nearly so: its Kane energy 2|p|²/m is under 0.01 eV. The first transition at that point whose mean Kane energy is 1 eV or more lies 0.08 eV higher.", "Some polarisation reaches 1 per μm at 3.52 eV, and at 3.73 eV all of them do, a spread of 0.21 eV. The first polarisation lies at 24° from c and the last along b, 90° apart.", "Up to 10 eV, the mean ε₂, smoothed by 0.1 eV, has peaks of 4.2 at 5.2 eV, 6.9 at 7.1 eV and 4.7 at 9.1 eV."]}, "run_times": {"this_property": ["HSE06 single point with band energies (12 atoms, 36 k-points, bands at 5 k-points): 21 s on 16 vCPUs (AMD EPYC).", "r²SCAN+rVV10 single point with independent-particle optics (12 atoms, 45 k-points, 134 bands, k·p interpolation between the k-points): 2.9 min on 4 vCPUs (Intel Xeon).", "r²SCAN+rVV10 single point with independent-particle optics (12 atoms, 45 k-points, 1 k-point for the optics, 27 empty bands): 77 s on 4 vCPUs (Intel Xeon).", "Together these used 22 vCPU-minutes."]}}